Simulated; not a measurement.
{"material": "amorphous SiO₂/largely crystalline HfO₂ with an oxide layer of 75% Ti and 25% Pm", "family": "dipole layers between amorphous silica and largely crystalline hafnia", "design": {"dopant": "Ti", "codopant": "Pm", "share": 25}, "added_cations_1e14_per_cm2": {"Pm": 1.81, "Ti": 5.44}, "method": "Learned potentials made this structure. NEP89 quenched the two films, and PET-MAD relaxed them, and then, with every mass set to 25 u, melted the middle of the stack at 5000 K, held it at 3200 K for 4.5 ps, cooled it to 1400 K in 9 ps and then to 100 K, and relaxed it. r²SCAN in our DFT code at 500 eV (PAW, Γ point, dipole correction) then relaxed it for up to 12 steps, towards 0.12 eV/Å. Atoms tagged 0 stayed where the potentials put them, and those tagged 2 moved as one body. The undoped stacks' and crystalline oxides' values were calculated beforehand in our DFT code, with the same PAW files. A threshold shift is the vacuum step of a blank, which is the same stack with a layer of HfO₂, less this stack's. The learned potential is poor for open 4f shells, so it melted La in place of Pm, and only the DFT relaxation tells the two apart. There Pm is trivalent, with its 4f electrons held in the core, so their levels are left out of the gap.", "check_against_measurements": "This method missed its check: for six elements, differences between mean shifts were 0.32 V off, where 0.25 was allowed and predicting no change gives 0.44. That supports a large change's direction, and not its size. The other quantities are unchecked. No measured shift was compared for Pm. Measured with Ti alone, in other stacks: about +0.25 V for 1 nm of its oxide (Maeng et al., Applied Physics Letters 96, 082905, 2010).", "limits": "There is no silicon channel, gate metal or fixed charge, and the layer was put at the interface by hand. The potentials have no explicit long-range electrostatics. PET-MAD's energies favour large dipoles more than r²SCAN's do, so it probably exaggerates differences between layers. The slab's free faces can set its gap. The melt's height is fixed by an assumed volume for each oxide, which the added thickness mostly repeats.", "note": "This is one small glass. Its step scatters from glass to glass by 0.6 to 1.2 V, depending on the layer, so only the mean of many is a prediction. A state's shares are as our DFT code divides it among the atoms, and another division would give other shares.", "caution": "Some of these results are doubtful; see the notes after them.", "zero_of_the_shifts": "The blank only adds HfO₂ to HfO₂, which should shift nothing, yet its vacuum step lies 0.26 ± 0.05 V from that of the stack with no layer, for an unknown cause. So the zero of these shifts is unsure by about that much, and those from the blank were mostly more negative than the measured ones. This layer's mean shift is negative from the blank and positive from the stack with no layer, so the calculation doesn't show which way it moves a threshold.", "threshold_shift_of_all_cells_V": {"mean": -0.133, "standard_error": 0.073, "cells": 127, "mean_from_the_stack_with_no_layer": 0.135}, "r2SCAN": {"vacuum_step_hafnia_less_silica_eV": 0.067, "slab_gap_eV": 2.527, "highest_filled_state_shares": {"O": 0.96, "Si": 0.0, "Hf": 0.04, "Ti": 0.0, "Pm": 0.0}, "lowest_empty_state_shares": {"O": 0.2, "Si": 0.03, "Hf": 0.0, "Ti": 0.77, "Pm": 0.01}, "threshold_shift_V": -1.889, "largest_force_left_eV_per_angstrom": 0.07, "dopants": {"Pm": {"effective_coordination_number": 5.67, "oxygen_bond_angstrom": 2.393, "share_of_its_oxygens_on_Si": 0.38, "share_of_its_oxygens_on_Hf": 0.62}, "Ti": {"effective_coordination_number": 4.45, "oxygen_bond_angstrom": 1.883, "share_of_its_oxygens_on_Si": 0.31, "share_of_its_oxygens_on_Hf": 0.65}}, "Si_O_Si_bridges": 41, "oxygens_on_one_Si": 14, "O_O_bonds": 0}, "structure_from_the_learned_potentials": {"cell_angstrom": [10.5, 10.5, 29.0], "elements": "O O Si O O O O O O Si Si Si Si O O Si O Si O O O Si Si O O Si O O Si O O O O Si O Si Si O O Si O O O O O O O O Si O O O Si O O O O Si Si Si Si O Si Si O O O O O Si O O Hf O O Hf O Hf Hf O O O Hf Hf O O Hf O Hf O Hf O O O Hf O Hf O O O O O Hf O O O O O O O O O O O O O O O O Hf O O Hf Hf O O O Hf O O Hf Hf O O O Hf O O Hf Hf O Hf Hf Hf O Ti O O O O O O O Ti O O O Ti O O O Pm Ti Ti Ti Pm O", "tags": "11001001010010001110111011101010100111100110100101100101011000010011101021212121212121112222221211111221222211121111211111121122221122221221212211111111111111111111111", "positions_angstrom": [[8.428, 0.129, 13.897], [4.245, 8.492, 9.914], [0.344, 5.976, 6.2], [9.718, 9.804, 5.389], [5.157, 1.819, 10.386], [4.152, 6.838, 7.887], [7.251, 0.693, 5.273], [8.839, 4.422, 11.155], [0.529, 8.757, 7.507], [6.378, 0.911, 10.966], [0.458, 9.596, 8.879], [3.5, 6.407, 6.46], [5.849, 5.603, 12.926], [6.832, 5.11, 6.75], [0.654, 3.058, 7.932], [5.507, 4.121, 6.618], [6.902, 10.495, 9.738], [9.443, 8.543, 11.224], [7.881, 5.804, 9.106], [6.113, 8.684, 7.892], [1.289, 2.333, 10.477], [5.361, 3.292, 9.683], [8.154, 5.833, 10.72], [4.323, 5.068, 6.003], [0.146, 8.879, 12.256], [1.404, 8.714, 13.236], [5.922, 3.984, 13.088], [5.189, 3.599, 8.126], [0.363, 2.085, 9.194], [5.562, 2.706, 5.746], [6.861, 6.05, 11.726], [8.28, 10.356, 7.476], [6.048, 0.061, 12.29], [6.818, 10.139, 8.159], [4.544, 0.043, 5.356], [1.081, 2.712, 12.068], [5.498, 3.002, 14.334], [4.206, 0.129, 15.123], [9.676, 9.238, 9.784], [5.759, 1.071, 5.91], [3.595, 9.379, 7.507], [4.317, 6.076, 12.526], [6.956, 3.494, 9.83], [9.48, 6.137, 7.13], [1.827, 4.182, 12.165], [8.721, 3.647, 7.48], [3.735, 7.748, 5.498], [1.721, 9.143, 9.806], [0.486, 8.895, 5.873], [9.319, 2.212, 9.665], [9.266, 6.953, 11.04], [1.92, 6.02, 6.678], [4.563, 8.34, 8.311], [7.616, 1.881, 11.609], [1.916, 9.595, 5.428], [4.308, 4.271, 10.436], [0.292, 7.362, 5.304], [2.78, 8.252, 10.604], [7.321, 9.765, 13.064], [8.717, 0.44, 6.005], [3.476, 9.358, 5.879], [0.119, 4.393, 5.721], [10.071, 3.192, 6.715], [8.298, 3.004, 10.604], [9.642, 1.796, 6.003], [0.574, 0.648, 8.503], [2.413, 6.668, 10.586], [2.766, 8.699, 12.218], [5.897, 6.22, 14.438], [8.234, 5.179, 7.617], [8.09, 9.129, 11.798], [5.866, 0.78, 7.506], [6.639, 5.846, 22.2], [10.203, 5.442, 20.096], [4.89, 6.96, 21.91], [8.256, 1.235, 18.908], [6.637, 4.473, 23.673], [6.031, 3.323, 17.795], [1.391, 3.183, 23.301], [7.225, 5.056, 17.328], [3.14, 4.474, 23.671], [6.21, 8.392, 19.438], [8.39, 8.433, 23.296], [8.966, 8.835, 19.886], [1.392, 9.688, 21.714], [1.718, 6.215, 17.955], [7.349, 8.011, 17.352], [7.515, 3.137, 19.229], [3.138, 5.846, 22.198], [3.139, 9.723, 23.672], [10.14, 0.6, 22.196], [10.14, 4.476, 23.673], [3.14, 2.033, 23.727], [6.64, 7.282, 23.725], [1.753, 8.265, 18.537], [1.391, 4.437, 21.717], [1.509, 4.87, 19.438], [1.679, 3.099, 18.432], [0.365, 5.033, 15.724], [10.012, 2.622, 12.465], [8.447, 7.099, 18.828], [8.388, 4.438, 21.718], [8.39, 3.182, 23.3], [0.267, 8.221, 19.738], [10.14, 2.034, 23.725], [3.139, 7.282, 23.723], [4.89, 1.711, 21.91], [10.14, 7.285, 23.724], [8.477, 7.054, 15.996], [8.398, 4.062, 14.88], [4.435, 2.153, 17.489], [8.388, 9.687, 21.712], [1.933, 1.737, 16.119], [8.49, 9.641, 18.054], [3.6, 8.265, 19.398], [3.395, 0.612, 20.04], [8.389, 6.962, 21.909], [6.941, 1.532, 17.258], [6.557, 5.74, 20.084], [8.607, 2.204, 13.886], [3.166, 5.724, 20.114], [9.657, 0.331, 20.042], [0.332, 3.047, 16.724], [6.639, 0.597, 22.2], [4.535, 10.247, 17.911], [6.49, 9.522, 16.26], [10.139, 9.726, 23.666], [1.391, 8.433, 23.297], [4.889, 9.684, 21.716], [1.391, 1.714, 21.91], [8.355, 5.07, 19.362], [2.837, 1.25, 18.278], [4.891, 4.435, 21.715], [6.64, 2.033, 23.726], [6.64, 9.724, 23.672], [4.89, 8.43, 23.299], [4.68, 4.906, 18.089], [8.389, 1.713, 21.909], [3.139, 0.597, 22.201], [4.988, 5.702, 16.211], [1.389, 6.962, 21.908], [4.89, 6.616, 19.347], [10.139, 5.848, 22.201], [4.891, 3.182, 23.298], [1.683, 9.89, 14.326], [5.522, 0.46, 16.51], [9.604, 4.391, 17.741], [3.961, 2.569, 14.175], [1.35, 7.319, 14.054], [6.582, 1.847, 14.473], [1.631, 10.182, 17.868], [10.049, 1.94, 15.172], [0.83, 8.099, 16.601], [3.122, 5.208, 11.414], [1.868, 1.649, 12.987], [6.532, 8.623, 13.821], [3.278, 6.481, 15.648], [1.404, 6.566, 15.812], [5.559, 3.808, 15.766], [9.826, 1.625, 17.666], [5.448, 7.252, 17.339], [4.45, 8.429, 14.224], [8.766, 5.239, 16.155], [2.742, 1.23, 14.537], [5.024, 9.796, 19.694], [10.326, 10.247, 16.168], [6.562, 0.447, 19.977]]}, "structure_after_r2SCAN": {"cell_angstrom": [10.5, 10.5, 29.0], "elements": "O O Si O O O O O O Si Si Si Si O O Si O Si O O O Si Si O O Si O O Si O O O O Si O Si Si O O Si O O O O O O O O Si O O O Si O O O O Si Si Si Si O Si Si O O O O O Si O O Hf O O Hf O Hf Hf O O O Hf Hf O O Hf O Hf O Hf O O O Hf O Hf O O O O O Hf O O O O O O O O O O O O O O O O Hf O O Hf Hf O O O Hf O O Hf Hf O O O Hf O O Hf Hf O Hf Hf Hf O Ti O O O O O O O Ti O O O Ti O O O Pm Ti Ti Ti Pm O", "tags": "11001001010010001110111011101010100111100110100101100101011000010011101021212121212121112222221211111221222211121111211111121122221122221221212211111111111111111111111", "positions_angstrom": [[8.416, -0.072, 13.753], [4.258, 8.482, 9.908], [0.344, 5.976, 6.2], [9.718, 9.804, 5.389], [5.17, 1.802, 10.374], [4.152, 6.838, 7.887], [7.251, 0.693, 5.273], [8.897, 4.359, 11.129], [0.529, 8.757, 7.507], [6.391, 0.889, 10.95], [0.458, 9.596, 8.879], [3.5, 6.407, 6.46], [5.899, 5.505, 12.856], [6.832, 5.11, 6.75], [0.654, 3.058, 7.932], [5.507, 4.121, 6.618], [6.933, 10.498, 9.718], [9.453, 8.458, 11.184], [7.888, 5.774, 9.101], [6.113, 8.684, 7.892], [1.366, 2.33, 10.42], [5.383, 3.27, 9.677], [8.214, 5.771, 10.703], [4.323, 5.068, 6.003], [0.147, 8.785, 12.229], [1.417, 8.587, 13.185], [5.928, 3.88, 12.966], [5.189, 3.599, 8.126], [0.384, 2.081, 9.19], [5.562, 2.706, 5.746], [6.91, 5.978, 11.675], [8.28, 10.356, 7.476], [6.049, -0.013, 12.216], [6.818, 10.139, 8.159], [4.544, 0.043, 5.356], [1.188, 2.596, 12.036], [5.59, 2.863, 14.214], [4.312, -0.146, 14.918], [9.685, 9.212, 9.772], [5.759, 1.071, 5.91], [3.595, 9.379, 7.507], [4.366, 6.041, 12.482], [6.982, 3.455, 9.815], [9.48, 6.137, 7.13], [1.915, 4.08, 12.19], [8.721, 3.647, 7.48], [3.735, 7.748, 5.498], [1.732, 9.125, 9.789], [0.486, 8.895, 5.873], [9.342, 2.173, 9.649], [9.361, 6.864, 10.975], [1.92, 6.02, 6.678], [4.563, 8.34, 8.311], [7.643, 1.834, 11.59], [1.916, 9.595, 5.428], [4.336, 4.263, 10.424], [0.292, 7.362, 5.304], [2.787, 8.216, 10.573], [7.271, 9.598, 12.952], [8.717, 0.44, 6.005], [3.476, 9.358, 5.879], [0.119, 4.393, 5.721], [10.071, 3.192, 6.715], [8.321, 2.956, 10.592], [9.642, 1.796, 6.003], [0.574, 0.648, 8.503], [2.422, 6.629, 10.554], [2.797, 8.641, 12.185], [5.972, 6.091, 14.367], [8.234, 5.179, 7.617], [8.042, 8.95, 11.687], [5.866, 0.78, 7.506], [6.899, 5.549, 22.0], [10.458, 5.167, 19.888], [5.15, 6.663, 21.709], [8.477, 1.0, 18.73], [6.898, 4.176, 23.472], [6.257, 3.117, 17.626], [1.652, 2.886, 23.1], [7.446, 4.802, 17.137], [3.401, 4.177, 23.471], [6.492, 8.17, 19.284], [8.65, 8.136, 23.096], [9.14, 8.573, 19.667], [1.653, 9.391, 21.513], [1.931, 5.972, 17.781], [7.609, 7.791, 17.08], [7.761, 2.905, 19.034], [3.399, 5.549, 21.997], [3.4, 9.426, 23.472], [10.4, 0.303, 21.996], [10.4, 4.179, 23.473], [3.4, 1.736, 23.527], [6.9, 6.986, 23.525], [1.962, 8.0, 18.425], [1.652, 4.14, 21.516], [1.773, 4.607, 19.277], [1.942, 2.872, 18.248], [0.558, 4.814, 15.541], [10.118, 2.479, 12.411], [8.674, 6.846, 18.556], [8.648, 4.141, 21.517], [8.65, 2.885, 23.1], [0.446, 7.944, 19.579], [10.4, 1.738, 23.524], [3.399, 6.985, 23.522], [5.15, 1.414, 21.709], [10.4, 6.988, 23.524], [8.671, 6.805, 15.719], [8.512, 3.857, 14.661], [4.653, 1.957, 17.271], [8.648, 9.39, 21.512], [2.097, 1.451, 16.002], [8.757, 9.408, 17.799], [3.856, 8.035, 19.198], [3.664, 0.378, 19.845], [8.65, 6.665, 21.708], [7.159, 1.32, 17.071], [6.825, 5.489, 19.894], [8.735, 1.956, 13.814], [3.41, 5.497, 19.924], [9.87, 0.043, 19.834], [0.546, 2.836, 16.577], [6.9, 0.3, 21.999], [4.78, 10.052, 17.703], [6.708, 9.334, 16.072], [10.399, 9.429, 23.466], [1.651, 8.136, 23.096], [5.15, 9.387, 21.515], [1.652, 1.417, 21.709], [8.609, 4.837, 19.151], [3.102, 1.014, 18.092], [5.151, 4.138, 21.514], [6.901, 1.736, 23.525], [6.901, 9.427, 23.471], [5.15, 8.133, 23.098], [4.896, 4.691, 17.963], [8.65, 1.416, 21.708], [3.4, 0.3, 22.0], [5.095, 5.532, 16.116], [1.65, 6.666, 21.707], [5.164, 6.396, 19.222], [10.399, 5.551, 22.0], [5.151, 2.885, 23.098], [1.689, 9.738, 14.287], [5.75, 0.268, 16.267], [9.801, 4.15, 17.528], [4.055, 2.406, 14.111], [1.469, 7.159, 13.935], [6.651, 1.687, 14.37], [1.896, 9.916, 17.748], [10.18, 1.692, 15.091], [0.95, 7.88, 16.521], [3.135, 5.17, 11.401], [1.993, 1.472, 12.856], [6.438, 8.451, 13.643], [3.428, 6.417, 15.526], [1.539, 6.376, 15.709], [5.704, 3.676, 15.623], [10.095, 1.433, 17.583], [5.727, 7.018, 17.209], [4.39, 8.159, 14.083], [8.944, 5.004, 15.941], [2.896, 1.008, 14.401], [5.264, 9.556, 19.486], [10.671, 10.098, 16.2], [6.814, 0.188, 19.778]]}, "notes_on_the_results": {"known_limit": "Where our DFT code holds a lanthanide's 4f shell in the core, it uses pslibrary's PAW files with an added f projector. That projector was set by agreement with VASP, so a repeat in VASP isn't wholly independent. "}, "run_times": ["melt and quench of 2 cells with the learned potential PET-MAD, 64 runs (167 atoms): 2,032 to 8,424 s each on 4 vCPUs (AMD EPYC, Intel Xeon).", "r²SCAN relaxation in our DFT code, 128 runs (167 atoms): 123 to 1,285 s each on 16 vCPUs (AMD EPYC, Intel Xeon).", "HSE06 single point in our DFT code, 4 runs (167 atoms): 502 to 1,219 s each on 16 vCPUs (AMD EPYC, Intel Xeon)."]}